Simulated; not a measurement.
{"formula": "CaLaMg", "space_group": "I4mm", "property": "orbital make-up of the electronic states", "method": {"name": "r²SCAN, with Löwdin's projections of the states", "program": "our DFT code", "known_error": "In our tests on 61 crystals, our DFT code and VASP agreed within 0.05 eV on a centre and 1 point on a share nine times in ten, but another choice of orbitals often changes a share by 10 to 60% of itself, and typically moves a centre by 0.1 eV, or by 0.3 for an early metal's d and 0.7 for a metal's p."}, "notes": ["Our DFT code projects the states on free atoms' orbitals, made orthogonal by Löwdin's method, and our own script averages over energy, so counts and shares are approximate.", "A shell's centre is the mean energy of the middle 80% of its filled states, over all its element's atoms, and its marks are the means around their 10% and 90% points. Its count includes its share of the bonds, so a formally empty shell has one too.", "Energies are from the Fermi level, and states are counted down to −12 eV, or −17 for La 5d. A shell may have gaps between its marks, so its centre is a mean and needn't be a level. Weight in a distant band can pull a mark far out, and the centre too.", "Densities of states are of both spins, and are converged to about 5%, except beside narrow peaks and in dips. Those at the Fermi level are averaged over about 0.1 eV, so beside a steep edge they take in its tail.", "The rest of the states lies in shells that aren't named, such as most elements' outer s, or in no orbital, as between the atoms. Most metals' empty p shells aren't projected on, so their neighbours' counts and shares take in part of that weight.", "The empty d shell of Ca is projected on for the shares, and not for the counts.", "The d shells of Ca and La are wide enough to take in part of the neighbours' states, so their weight in the filled states and at the Fermi level can be too high.", "The f shell of La is empty in the free atom, so its count is mixed in from other states, and its weight in the filled states and at the Fermi level depends much on the projection."], "caution": "The crystal's structure or ground state is in some doubt; see the notes after the results.", "values": {"filled_shells": {"La 5d": {"electrons_per_atom": 2.8, "centre_eV": -0.83, "lower_mark_eV": -2.3, "upper_mark_eV": -0.2}, "La 4f": {"electrons_per_atom": 0.1, "centre_eV": -0.51, "lower_mark_eV": -1.5, "upper_mark_eV": -0.1}}, "states_at_the_fermi_level_per_eV_per_atom": 1.07, "mean_states_per_eV_per_atom_in_ranges_from_the_fermi_level": {"−1.5 to 0 eV": 0.93, "−0.3 to 0 eV": 1.19, "0 to 0.3 eV": 0.87, "0 to 1.5 eV": 1.18}, "shares_at_the_fermi_level_percent": {"La 5d": 56, "Ca 3d": 15, "La 4f": 4, "the rest": 24}, "states_at_the_fermi_level_per_eV_per_atom_of_its_element": {"Ca 3d": 0.5, "La 5d": 1.81, "La 4f": 0.12}}, "structure": {"cell": {"a": 3.796, "c": 14.457}, "sites": [["Ca", "2a", 0, 0, 0], ["La", "2a", 0, 0, 0.2953], ["Mg", "2a", 0, 0, 0.6468]], "relaxed_in": "r²SCAN", "starting_structure": "a calculated one from the Alexandria database"}, "ground_state": {"method": "r²SCAN", "program": "our DFT code", "energy_above_hull_meV_per_atom": 59, "magnetic_order": "antiferromagnetic", "kind_of_order_is_decided_in_this_method": false}, "notes_on_the_results": {"notes": ["Within 1.5 eV of the Fermi level the density of states, per eV and atom and averaged over about 0.1 eV, is highest (2.07) at the upper end of that range. Within 1.5 eV of the Fermi level it is lowest (0.52) at the lower end of that range.", "The remaining notes are on the crystal's structure and ground state.", "Another structure of this formula, one from Alexandria in space group P4/nmm, lies 33 meV per atom below the crystal.", "The magnetic order is undecided, since the lowest states are too close to rank with confidence. Only some starts reach its moments, and DFT often gives such a metal moments that the real one lacks, so this one's may not be real."]}, "run_times": {"this_property": ["Our DFT code, r²SCAN single point with density of states, 2 runs (6 atoms, 243 k-points, 1,445-point k-mesh for the density of states, spin-polarised): 39 to 40 s each on 16 vCPUs.", "Of these, the runs added for the analysis of the shells (methods run: r²SCAN) used 10 vCPU-minutes.", "Of these, the runs added for the analysis of the Fermi level (methods run: r²SCAN) used 11 vCPU-minutes.", "A calculation may also rest on runs that weren't added for it."]}}